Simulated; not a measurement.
{"formula": "YFe4B2", "space_group": "Cmmm", "property": "electric field gradients and quadrupole couplings", "method": {"name": "r²SCAN", "program": "dft", "known_error": "In our tests on 74 crystals, none a known magnet or with a U, 83 quadrupole couplings lay typically 10% from the measured ones, but small ones can be far off, and in four salts with nearly degenerate d orbitals Fe's Mössbauer splittings were mostly 1.6 to 3 times too large."}, "notes": ["The gradients are for atoms at rest. Vzz is the tensor's principal value of largest size. A coupling is the size of eQVzz/h, for the isotope's tabulated quadrupole moment Q (Stone, IAEA, INDC(NDS)-0833, 2021). A site's number counts its element's sites in the structure's order.", "The gradients are those of the magnetic state, whose order, uneven filling of the orbitals or slight distortion can give a site a gradient or an asymmetry that the structure's symmetry forbids. Where it makes a site's atoms differ, the largest is given. An NQR line leaves out the hyperfine field of that order, which would split it.", "The remaining notes are on the crystal's structure and ground state.", "r²SCAN puts the magnetic metals Cr, Fe and Co too low in energy beside many of their compounds, so one that has been made can seem unstable, most of all where that element is among its competing phases.", "r²SCAN can give a metal moments that are too large, or that the real one lacks, and can choose the wrong order."], "caution": "Some of these results are doubtful; see the notes after them.", "values": {"sites": {"Y": {"Vzz_1e21_V_per_m2": -7.44, "asymmetry": 0.04}, "Fe1": {"Vzz_1e21_V_per_m2": 0.98, "asymmetry": 0.13}, "Fe2": {"Vzz_1e21_V_per_m2": 1.47, "asymmetry": 0.2}, "B": {"Vzz_1e21_V_per_m2": 0.49, "asymmetry": 0.07, "Vzz_axis": "along b (towards a neighbouring B)", "isotope": "11B", "quadrupole_coupling_size_MHz": 0.477, "highest_NQR_line_MHz": 0.239}}}, "structure": {"cell": {"a": 3.456, "b": 13.801, "c": 3.456}, "sites": [["Y", "2a", 0, 0, 0], ["Fe", "4i", 0, 0.3231, 0], ["Fe", "4j", 0, 0.1772, 0.5], ["B", "4j", 0, 0.4151, 0.5]], "relaxed_in": "r²SCAN", "starting_structure": "a calculated one from the Alexandria database"}, "ground_state": {"method": "r²SCAN", "program": "dft", "energy_above_hull_meV_per_atom": 111, "magnetic_order": "ferromagnetic"}, "notes_on_the_results": {"notes": ["By Löwdin's projections, B's p orbital along the axis of Vzz holds 0.87 electrons, and the two across it 0.94 each on average. These counts move charge from anions to cations, so they compare only between sites with like neighbours, and to about 0.03 electron. In our tests an imbalance of under 0.2 electron followed the gradient poorly.", "At Y, Fe1 and Fe2, a coarser mesh of k-points may change the gradient by up to a quarter, or by 0.04 × 10²¹ V/m² where it is small."]}, "run_times": {"this_property": ["r²SCAN single point with electric field gradients, 2 runs (7 atoms, spin-polarised): 39 s (2,160 k-points) and 44 s (4,608 k-points) on 16 vCPUs (AMD EPYC).", "r²SCAN single point (7 atoms, 1,188 k-points, spin-polarised): 25 s on 16 vCPUs (AMD EPYC).", "Together these used 29 vCPU-minutes."]}}